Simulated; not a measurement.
{"subject": "A step of wet etching: the Si–C bond of Si(OSiH₃)₃–CH₃, attacked in water by H₃O⁺ (hydrolysis), with 3 further water molecules", "context": "The cluster is a free molecule that stands for one site of a low-k organosilicate, with no lattice to hold it. The etchant is met in acid baths. Clusters and etchants are crossed systematically, so this needn't be a workable etch, and one step's rate isn't a film's etch rate.", "cluster_smiles": "[SiH3]O[Si:1](O[SiH3])(O[SiH3])[CH3:2]", "etchant_smiles": "[OH3+:3]", "numbered_atoms": "1 is the centre, 2 leaves it, and 3 or an atom like it attacks. Protons on N, O, S and halogens are free to move, so the names are of the starting forms.", "total_charge": 1, "method": {"search": "A learned potential (OrbMol-v2), with a correction for the solvent that we fitted to DFT, searched at random for the complexes, intermediates and saddles, with protons passing directly or by way of the other molecules. It kept only paths on which the named etchant breaks the named bond, though a water may bind the centre too, and which leave the cluster's other bonds whole. So an attack by another of the molecules, on another bond or on a capping group may be faster. Most of that search ran on a quicker network that we taught to copy the potential, which then refined the lowest. All structures are closed shells, so no path by way of radicals, or of the solid's own electrons and holes, was searched.", "structures_and_vibrations": "B3LYP-D4 in PySCF, in a C-PCM continuum of water with SMD's radii (but at least 2 Å for metals), then converged the lowest candidates, followed each saddle downhill to both its ends by relaxations in short steps, and gave the vibrations, by differences of its forces. Its basis is def2-SVP on H to F, and def2-TZVP on heavier atoms without the main groups' f functions, with diffuse functions on N, chalcogens and halogens. Every structure, vibration and energy here is from DFT or beyond. ", "energies": "Final energies are single points by PySCF, in the def2-TZVPD basis with density fitting, in SMD's continuum of water at 25 °C, with SMD18's radii for Br and I and at least 2 Å for each metal. Elements past Kr have def2's scalar-relativistic core potentials, and there is no other relativity, no spin–orbit coupling and no counterpoise correction. The second continuum is C-PCM, with 1.2 times the van der Waals radii (1.32 Å for H, and at least 2.4 Å for metals) and no surface tensions. The values in a vacuum are on the same structures. There most ions with two or more negative charges don't bind their last electrons, which only the basis holds in. CCSD(T) is a composite estimate of its basis limit in a vacuum, with ωB97M-V's solvation energy added: Hartree–Fock in quadruple zeta, MP2's correlation extrapolated from triple and quadruple zeta (both by PySCF), and Psi4's DLPNO-CCSD(T) less its local MP2 in triple zeta, with its normal cut-offs, but for a tight one on pairs and looser ones on triples. The bases are jun-cc-pV(n+d)Z for H, B to F and Al to Cl, cc-pwCVnZ for the d block, and aug-cc-pwCVnZ less its highest diffuse shell for the heavier p block, with core potentials from Cu on. The d block's outer cores and the heavier p block's d shells are correlated, and other cores are frozen. On 14 small reactions of ours, the local approximation was 0.014 eV (0.6% of their mean size) from canonical CCSD(T) on average, and at most 0.04 eV (3%), and bound every complex a little too weakly.", "charges_and_bond_orders": "Charges, Wiberg's bond orders (both in intrinsic atomic orbitals) and frontier levels are ωB97M-V's in SMD. Atoms are numbered by their lines in that point's own structure, and angles are in degrees.", "free_energies": "A free energy adds to each method's energy the zero-point and thermal terms of a rigid rotor and harmonic oscillator, with Grimme's free-rotor entropy for soft modes, at 1 mol/L. Each state is the lowest arrangement that was found for it, with no symmetry number or entropy of conformers, so values are for one bond. Changes of conformer and of hydrogen bonds, the moves of protons away from an intermediate's centre or within the reactants' and products' complexes, and a metal's uptake of water are all taken to be fast.", "barriers_and_rates": "The barrier is the largest rise in free energy along the path, from the separate reactants, their complex, or any intermediate that is reached before that rise's top. B3LYP-D4, with estimated thermal terms, judges which minima off the path are so reached. But where such a minimum seemed deep enough to raise the barrier, and its way in lay within about 30 kJ/mol of that top, ωB97M-V at 25 °C settles it for all methods. Every method's barrier is along the path that is lowest by ωB97M-V, which needn't be its own lowest. Rates are Eyring's, with no tunnelling or recrossing. The continuum is that of pure water at 25 °C at every temperature, which is a rough stand-in for a hot or concentrated bath, and its own entropy is counted in the energy. Bringing molecules together costs a gas's entropy here, so a barrier from the separate reactants probably grows too fast with temperature, by roughly 15 kJ/mol in 100 K, and these rates give no reliable activation energy."}, "known_errors": "These calculations missed their check against measurements, in every method. On 31 measured rates of molecules in water, ωB97M-V's barriers are 13 kJ/mol (17%) off on average, which is over a hundredfold in rate. It orders 49 of 53 clearly different pairs of molecules' rates rightly, but its differences are about as far off as the measured ones are large. Against 19 etch rates of Si, Ge and their compounds, each taken as one site's barrier, it's 27 kJ/mol (30%) off, and orders only 16 of 21 clear pairs rightly, so it doesn't predict selectivities. Its 22 activation energies are 30 kJ/mol (51%) too low on average. No molecule tested an oxidation, fluoride's attack on Si, or any bond of Si or Ge but Si–O, and nothing tested HfO₂, ZrO₂, a low-k film or any III–V compound but AlN. H₃O⁺ has to stay beside the bond, and one of its own few waters attacks, so its barrier is probably higher than in a bath. Water's own path also runs in such a bath, so a barrier above water's doesn't mean that this etchant slows the step. In our own tests, three new searches in place of the one, with an earlier and less thorough way of following them up, moved 102 barriers by 4 kJ/mol (6%) on average, 13 of them by over 10, and by at most 26. Converging and vibrating the structures again in a triple-zeta basis on every atom moved 21 smaller cases' barriers by 1.2 kJ/mol (1.4%) on average, and by at most 4. The forces leave out the grid's response. Adding it, on a finer grid, moved 34 structures' free energies by 0.3 kJ/mol on average (0.4% of a typical barrier), and by at most 3.", "separate_reactants": {"about": "The zero of every level is the cluster alone at 1 mol/L, and the etchant together with its waters at 1 mol/L, each in the continuum.", "cluster": {"centre": "Si2", "centre's_charge": 1.84, "centre's_neighbours": [{"atoms": "Si2–C1", "group": "CH₃, which leaves", "length_ang": 1.834, "bond_order": 0.82, "charge": -0.93}, {"atoms": "Si2–O3", "group": "O(Si)", "length_ang": 1.637, "bond_order": 0.72, "charge": -1.01, "hydrogen_bonds_accepted": 0, "angle_from_the_leaving_atom": 111}, {"atoms": "Si2–O5", "group": "O(Si)", "length_ang": 1.637, "bond_order": 0.72, "charge": -1.01, "hydrogen_bonds_accepted": 0, "angle_from_the_leaving_atom": 111}, {"atoms": "Si2–O7", "group": "O(Si)", "length_ang": 1.637, "bond_order": 0.72, "charge": -1.01, "hydrogen_bonds_accepted": 0, "angle_from_the_leaving_atom": 111}], "highest_filled_eV": -10.901, "lowest_empty_eV": 0.839}, "etchant_with_its_waters": {"molecules": "H₃O⁺ + 3 H₂O", "highest_filled_eV": -12.24, "imaginary_modes_counted_as_real_per_cm": ["30i"]}}, "mechanism": "direct: no adduct of the new group was found to lie on the path", "lowest_path_found": [{"point": "the reactants' complex", "molecules": "Si₄CH₁₂O₃ + H₃O⁺ + 3 H₂O", "free_energy_at_25_C_kJ_per_mol": {"ωB97M-V": 42.4, "PBE0-D3(BJ)": 37.8, "r²SCAN-D4": 37.3, "LC-ωPBE-D3(BJ)": 42.7, "CCSD(T)": 45.2, "ωB97M-V in C-PCM": 46.4}, "energy_without_thermal_terms_by_ωB97M-V_kJ_per_mol": -32.3, "centre": "Si3", "centre's_charge": 1.82, "centre's_neighbours": [{"atoms": "Si3–C8", "group": "CH₃, which leaves", "length_ang": 1.835, "bond_order": 0.82, "charge": -0.94}, {"atoms": "Si3–O2", "group": "O(Si)", "length_ang": 1.642, "bond_order": 0.72, "charge": -1.0, "hydrogen_bonds_accepted": 1, "angle_from_the_leaving_atom": 112}, {"atoms": "Si3–O4", "group": "O(Si)", "length_ang": 1.642, "bond_order": 0.72, "charge": -1.0, "hydrogen_bonds_accepted": 1, "angle_from_the_leaving_atom": 112}, {"atoms": "Si3–O6", "group": "O(Si)", "length_ang": 1.642, "bond_order": 0.72, "charge": -1.0, "hydrogen_bonds_accepted": 1, "angle_from_the_leaving_atom": 112}]}, {"point": "saddle 1", "what": "Between the two ends of its descents, Si3–O9 forms, Si3–C8 breaks, H26 moves from O9 to O11, H29 moves from O10 to C8 and H33 moves from O12 to O10.", "unstable_mode_per_cm": "340i", "that_mode_mostly_changes": ["O10–H29", "C8–H29"], "free_energy_at_25_C_kJ_per_mol": {"ωB97M-V": 200.7, "PBE0-D3(BJ)": 200.9, "r²SCAN-D4": 191.1, "LC-ωPBE-D3(BJ)": 201.2, "CCSD(T)": 210.0, "ωB97M-V in C-PCM": 197.9}, "energy_without_thermal_terms_by_ωB97M-V_kJ_per_mol": 141.7, "centre": "Si3", "centre's_charge": 1.93, "centre's_neighbours": [{"atoms": "Si3–C8", "group": "CH₄, which leaves", "length_ang": 1.985, "bond_order": 0.45, "charge": -0.89}, {"atoms": "Si3–O2", "group": "O(Si)", "length_ang": 1.595, "bond_order": 0.79, "charge": -1.0, "hydrogen_bonds_accepted": 0, "angle_from_the_leaving_atom": 106}, {"atoms": "Si3–O4", "group": "O(Si)", "length_ang": 1.6, "bond_order": 0.78, "charge": -1.0, "hydrogen_bonds_accepted": 0, "angle_from_the_leaving_atom": 100}, {"atoms": "Si3–O6", "group": "O(Si)", "length_ang": 1.588, "bond_order": 0.79, "charge": -1.0, "hydrogen_bonds_accepted": 0, "angle_from_the_leaving_atom": 106}, {"atoms": "Si3–O9", "group": "OH₂", "length_ang": 3.105, "bond_order": 0.03, "charge": -0.73, "hydrogen_bonds_accepted": 1, "angle_from_the_leaving_atom": 175}], "other_changing_bonds": [{"atoms": "C8–H29", "length_ang": 1.221, "bond_order": 0.58}, {"atoms": "O10–H29", "length_ang": 1.55, "bond_order": 0.17}]}, {"point": "the products' complex", "molecules": "Si₄H₁₀O₄ + CH₄ + H₃O⁺ + 2 H₂O", "energy_without_thermal_terms_by_ωB97M-V_kJ_per_mol": -101.8, "centre": "Si3", "centre's_charge": 1.95, "centre's_neighbours": [{"atoms": "Si3–C8", "group": "CH₄, which leaves", "length_ang": 3.969, "bond_order": 0, "charge": -0.66}, {"atoms": "Si3–O2", "group": "O(Si)", "length_ang": 1.611, "bond_order": 0.75, "charge": -1.01, "hydrogen_bonds_accepted": 0}, {"atoms": "Si3–O4", "group": "O(Si)", "length_ang": 1.636, "bond_order": 0.7, "charge": -1.0, "hydrogen_bonds_accepted": 1}, {"atoms": "Si3–O6", "group": "O(Si)", "length_ang": 1.6, "bond_order": 0.76, "charge": -1.01, "hydrogen_bonds_accepted": 0}, {"atoms": "Si3–O12", "group": "OH", "length_ang": 1.639, "bond_order": 0.73, "charge": -0.87, "hydrogen_bonds_accepted": 1}]}], "barrier": {"range_over_the_methods_kJ_per_mol": 18.9, "that_range_as_percent_of_ωB97M-V's_barrier": 9, "by_ωB97M-V_it_runs": "from the separate reactants to saddle 1", "its_parts_by_ωB97M-V_kJ_per_mol": {"energy_in_a_vacuum": 93.0, "the_continuum": 48.8, "zero_point_energy": 0.0, "thermal_enthalpy": -1.2, "minus_T_times_entropy": 60.2}, "the_same_rise_by_the_structures'_B3LYP-D4_kJ_per_mol": 201.0}, "rates": [{"celsius": 25, "barrier_by_ωB97M-V_kJ_per_mol": 200.7, "log10_of_the_rate_per_second_with_1_mol_per_L_of_etchant": {"ωB97M-V": -22.4, "PBE0-D3(BJ)": -22.4, "r²SCAN-D4": -20.7, "LC-ωPBE-D3(BJ)": -22.5, "CCSD(T)": -24.0, "ωB97M-V in C-PCM": -21.9}, "log10_of_the_dilute_rate_constant_from_the_separate_reactants_by_ωB97M-V_L_per_mol_s": -22.4}, {"celsius": 80, "barrier_by_ωB97M-V_kJ_per_mol": 211.2, "log10_of_the_rate_per_second_with_1_mol_per_L_of_etchant": {"ωB97M-V": -18.4, "PBE0-D3(BJ)": -18.4, "r²SCAN-D4": -17.0, "LC-ωPBE-D3(BJ)": -18.5, "CCSD(T)": -19.8, "ωB97M-V in C-PCM": -18.0}}, {"celsius": 160, "barrier_by_ωB97M-V_kJ_per_mol": 226.3, "log10_of_the_rate_per_second_with_1_mol_per_L_of_etchant": {"ωB97M-V": -14.3, "PBE0-D3(BJ)": -14.4, "r²SCAN-D4": -13.2, "LC-ωPBE-D3(BJ)": -14.4, "CCSD(T)": -15.5, "ωB97M-V in C-PCM": -14.0}}], "net_reaction": {"about": "That bond's reaction with the neutral reagent, between separate molecules in the continuum with no explicit water, each at 1 mol/L but for water, which is pure. Against eight measured equilibria, ωB97M-V's net reactions are 28 kJ/mol (109%) too favourable for the four in which HF replaces a borate's OH, and 6 (47%) off on average for the rest.", "smiles": "C[Si](O[SiH3])(O[SiH3])O[SiH3] + O >> C + O[Si](O[SiH3])(O[SiH3])O[SiH3]", "free_energy_at_25_C_kJ_per_mol": {"ωB97M-V": -94.9, "PBE0-D3(BJ)": -88.9, "r²SCAN-D4": -99.1, "LC-ωPBE-D3(BJ)": -89.6, "CCSD(T)": -96.8, "ωB97M-V in C-PCM": -103.2}, "energy_without_thermal_terms_by_ωB97M-V_kJ_per_mol": -84.5}, "other_saddles_or_held_points": {"about": "These are the structures' own B3LYP-D4 energies, with no thermal terms, above the reactants' complex. None is on the paths above.", "list": [{"between": ["an adduct", "an adduct"], "is_a_saddle": true, "energy_kJ_per_mol": 102.8, "changing_bonds_ang": ["O–H 1.26", "O–H 1.16"]}, {"between": ["the reactants' complex", "an adduct"], "is_a_saddle": true, "energy_kJ_per_mol": 109.1, "changing_bonds_ang": ["Si–O 1.76", "Si–O 1.93", "O–H 1.07", "O–H 1.42"]}, {"between": ["the reactants' complex", "an adduct"], "is_a_saddle": true, "energy_kJ_per_mol": 128.1, "changing_bonds_ang": ["Si–O 2.10", "Si–O 2.30", "O–H 1.07", "O–H 1.41"]}, {"between": ["an adduct", "an adduct"], "is_a_saddle": true, "energy_kJ_per_mol": 170.1, "changing_bonds_ang": ["O–H 1.32", "O–H 1.12", "O–H 1.03", "O–H 1.54"]}, {"between": ["the products' complex", "an intermediate with the bond whole"], "is_a_saddle": false, "energy_kJ_per_mol": 188.6, "changing_bonds_ang": ["Si–O 3.37"]}]}, "starts_in_the_search": 8684, "series": ["Si–CH₃, with OH or OSiH₃ on the centre, in which what changes is the number of OSiH₃ groups on the centre", "Si(OSiH₃)₃–CH₃ with each etchant"], "structures_ang": {"the separate cluster": ["C -0.436 2.514 -1.015", "Si -0.142 0.832 -0.345", "O -1.552 0.116 0.077", "Si -2.288 -0.923 1.121", "O 0.814 0.897 0.982", "Si 1.932 0.108 1.898", "O 0.594 -0.116 -1.459", "Si 0.783 -1.652 -2.021", "H 0.515 2.979 -1.320", "H -0.908 3.155 -0.255", "H -1.099 2.469 -1.893", "H -1.984 -0.538 2.520", "H -1.806 -2.304 0.877", "H -3.748 -0.852 0.884", "H 2.375 1.025 2.972", "H 1.325 -1.108 2.493", "H 3.090 -0.284 1.059", "H -0.543 -2.267 -2.273", "H 1.557 -1.586 -3.281", "H 1.519 -2.465 -1.022"], "the reactants' complex": ["Si 1.599 -2.636 0.653", "O 0.783 -1.188 0.757", "Si 1.019 0.396 0.394", "O -0.255 1.217 1.026", "Si -0.805 1.732 2.511", "O 0.900 0.526 -1.239", "Si 1.186 1.645 -2.437", "C 2.625 1.021 1.024", "O -2.244 1.539 -1.023", "O -1.984 -1.554 1.443", "O -2.608 -1.002 -0.988", "O -0.494 -1.790 -2.216", "H 0.582 -3.709 0.666", "H 2.502 -2.768 1.818", "H 2.384 -2.670 -0.602", "H -0.485 0.712 3.536", "H -0.148 3.014 2.852", "H -2.266 1.918 2.393", "H 0.743 2.982 -1.979", "H 0.417 1.215 -3.623", "H 2.635 1.671 -2.743", "H 2.670 0.936 2.122", "H 3.461 0.443 0.598", "H 2.763 2.080 0.753", "H -2.994 2.080 -0.728", "H -2.425 -1.265 -0.013", "H -1.573 1.613 -0.314", "H -1.009 -1.506 1.373", "H -2.179 -2.460 1.730", "H -2.540 0.021 -1.024", "H -1.812 -1.356 -1.529", "H 0.103 -1.043 -2.008", "H -0.553 -1.815 -3.184"], "saddle 1": ["Si 1.140 -0.421 2.654", "O 0.751 0.180 1.163", "Si -0.193 1.003 0.176", "O -1.583 1.439 0.839", "Si -3.220 1.211 0.955", "O -0.337 0.391 -1.283", "Si -0.794 -0.475 -2.608", "C 0.648 2.788 -0.042", "O -1.710 -1.667 0.631", "O 2.560 1.172 -1.196", "O 0.750 -2.861 0.243", "O 2.507 -1.494 -1.312", "H 2.422 -1.144 2.526", "H 0.067 -1.328 3.117", "H 1.284 0.712 3.597", "H -3.512 0.377 2.140", "H -3.728 0.570 -0.278", "H -3.829 2.550 1.119", "H -2.174 -0.083 -2.973", "H -0.740 -1.920 -2.305", "H 0.139 -0.145 -3.708", "H 1.529 3.400 -0.327", "H 0.565 2.998 1.036", "H -0.166 3.210 -0.648", "H -0.152 -2.473 0.337", "H -1.973 -1.861 1.544", "H -2.421 -2.043 0.089", "H 3.373 1.377 -0.707", "H 1.419 1.964 -0.510", "H 1.836 -1.989 -0.775", "H 0.606 -3.774 -0.048", "H 2.422 -1.836 -2.215", "H 2.513 0.174 -1.230"], "the products' complex": ["Si -0.181 -1.485 -3.518", "O -0.362 -1.624 -1.884", "Si -0.570 -1.036 -0.398", "O 0.839 -1.182 0.421", "Si 2.295 -1.991 0.323", "O -1.045 0.492 -0.391", "Si -1.249 2.096 -0.683", "C 2.438 1.424 -1.209", "O -3.137 -0.332 2.215", "O -1.498 1.292 3.177", "O 0.869 0.815 2.439", "O -1.758 -1.845 0.389", "H -1.016 -2.522 -4.166", "H -0.615 -0.135 -3.949", "H 1.244 -1.692 -3.862", "H 3.257 -1.239 1.154", "H 2.117 -3.363 0.850", "H 2.740 -2.042 -1.086", "H -2.688 2.413 -0.540", "H -0.793 2.412 -2.056", "H -0.464 2.873 0.303", "H 2.639 2.417 -1.635", "H 3.385 0.880 -1.082", "H 1.784 0.861 -1.890", "H -3.515 -0.889 2.914", "H -1.673 -2.796 0.557", "H -2.180 0.599 2.757", "H -0.526 1.100 2.840", "H -1.749 2.186 2.884", "H 0.891 0.129 1.739", "H 1.947 1.534 -0.232", "H -2.694 -0.951 1.585", "H 1.266 1.602 2.033"]}, "run_times": ["search by a learned potential (OrbMol-v2) plus a model of solvation (33 atoms): 944 s on 32 vCPUs (AMD EPYC).", "convergence of saddles, with the descents to their ends, by B3LYP-D4 in C-PCM water, in PySCF, 15 runs (33 atoms): 97 to 1,744 s each on 16 vCPUs (AMD EPYC).", "relaxation of the lowest candidates by B3LYP-D4 in C-PCM water, in PySCF, 2 runs (33 atoms): 616 to 745 s each on 16 vCPUs (AMD EPYC).", "vibrations by B3LYP-D4 in C-PCM water, in PySCF, 3 runs (33 atoms): 915 to 1,352 s each on 32 vCPUs (AMD EPYC, Intel Xeon).", "search by a learned potential (OrbMol-v2) plus a model of solvation, 3 runs (13 to 20 atoms): 213 to 353 s each on 16 vCPUs (AMD EPYC).", "relaxation of the lowest candidates by B3LYP-D4 in C-PCM water, in PySCF, 2 runs (18 to 20 atoms): 205 to 395 s each on 8 vCPUs (AMD EPYC).", "vibrations by B3LYP-D4 in C-PCM water, in PySCF, 2 runs (18 to 20 atoms): 315 to 328 s each on 16 vCPUs (AMD EPYC).", "relaxation of the lowest candidates by B3LYP-D4 in C-PCM water, in PySCF, 3 runs (3 to 13 atoms): 17 to 107 s each on 4 vCPUs (AMD EPYC).", "vibrations by B3LYP-D4 in C-PCM water, in PySCF, 3 runs (3 to 13 atoms): 7 to 149 s each on 4 vCPUs (AMD EPYC, Intel Xeon).", "search by a learned potential (OrbMol-v2) plus a model of solvation, 2 runs (3 to 5 atoms): 10 to 12 s each on 4 vCPUs (AMD EPYC).", "def2-TZVPD single points in PySCF, in four functionals in SMD water, and in ωB97M-V also in C-PCM and a vacuum, 3 runs (33 atoms): 654 to 713 s each on 8 vCPUs (AMD EPYC, Intel Xeon).", "def2-TZVPD single points in PySCF, in four functionals in SMD water, and in ωB97M-V also in C-PCM and a vacuum, 5 runs (3 to 20 atoms): 18 to 327 s each on 4 vCPUs (AMD EPYC)."]}